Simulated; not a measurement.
{"formula": "SrCu2O4", "space_group": "I4_1/a", "property": "point defect", "of": {"defect": "Cl on O's site"}, "method": {"name": "HSE06 supercell at one k-point, with the atoms held where r²SCAN left them after a search in PBEsol, and corrected for its size", "program": "VASP 6.6.1, with our DFT code for the band gap and the permittivities, and pydefect 0.10.1 for the correction"}, "notes": ["Charges from +1 to −1 were calculated, in a supercell of 70 atoms whose images lie 9.5 Å apart. There, at one mean-value k-point, away from Γ, VASP relaxed nine defect structures with PBEsol, and then, with r²SCAN, the best at each charge that the defect held. A relaxation stops, often at its first step in the second functional, once it is predicted to gain under 4 meV more in the first or 8 meV in the second, and that gain is counted. One that runs out of steps may have up to 50 meV left. The size correction (after Kumagai and Oba) uses a static permittivity of 9.6 to 14.7 by axis.", "Only the nearest neighbours are listed, so longer bonds may be left out.", "The remaining notes are on the crystal's structure and ground state.", "In our tests on oxides and fluorides of Cu or Ag that is beyond divalent, the gap in r²SCAN was typically 45 to 65% narrower than HSE06's, which may itself be too wide."], "caution": "Some of these results are doubtful; see the notes after them.", "structure": {"origin_choice": 2, "cell": {"a": 5.954, "c": 9.464}, "sites": [["Sr", "4a", 0, 0.25, 0.125], ["Cu", "8d", 0, 0, 0.5], ["O", "16f", 0.1426, 0.0103, 0.3283]], "relaxed_in": "r²SCAN", "starting_structure": "a calculated one, made by putting other elements into a structure from the Materials Project or the Crystallography Open Database and relaxing it with the learned potential PET-OMat"}, "values": {"host_band_gap_eV": 2.31, "stable_charges": [1, 0], "transition_levels": [{"charges": "+1/0", "above_valence_band_eV": 1.37, "below_conduction_band_eV": 0.94}]}, "ground_state": {"method": "r²SCAN", "program": "our DFT code", "energy_above_hull_meV_per_atom": 0, "magnetic_order": "none"}, "notes_on_the_results": {"notes": ["VASP then ran HSE06 on three of the defect's structures and on the perfect cell, with the atoms held. Those are the states that were stable in r²SCAN or might become so, and the hybrid hasn't tested any other charge. The valence-band top is the perfect cell's highest level, moved by r²SCAN's step from its k-point to the true top, and the gap of 2.3 eV is HSE06's by our DFT code.", "As the Fermi level rises through the gap, the defect's charge goes from +1 to 0. (+1/0) lies 1.37 eV above the valence-band top and 0.94 eV below the conduction-band bottom. No negative state was found to be stable in the gap.", "Counting from the valence-band top, the study from r²SCAN's energies, in the same gap, has (+1/0) at 1.65 eV.", "At a charge of +1, it has 2 Cu at 2.11 Å and 2 Sr at 2.73 to 2.82 Å, where O had 2 Cu at 1.83 Å and 2 Sr at 2.54 to 2.60 Å. At a charge of 0, with one unpaired electron and 56% of the atoms' spin on one Cu, it has 2 Cu at 2.11 to 2.15 Å and 2 Sr at 2.73 to 2.82 Å, where O had 2 Cu at 1.83 Å and 2 Sr at 2.54 to 2.60 Å.", "At a charge of 0, HSE06 leaves a force of 0.8 eV/Å, net of any in the perfect cell, on an atom, so that state might gain up to some tenths of an eV by relaxing.", "At a charge of −1 the extra electrons spread widely from each of the search's usual starting structures that settled in PBEsol, whose conduction band lies too low. So three distorted starting structures were relaxed again at a k-point where that band lies 0.07 eV higher. None gave a settled structure with those electrons localised in the gap. A DX centre isn't ruled out."], "on_the_method": {"known_error": "Twenty donors' levels were 0.13 eV from measured ones on average, but the eight deeper than 0.1 eV were 0.3 off and the worst 1.2."}}, "run_times": {"this_property": ["Our DFT code, r²SCAN single point (14 atoms, 4×4×4 k-mesh): 5 s on 4 vCPUs (Intel Xeon 6975P-C).", "Our DFT code, HSE06 single point with band energies (14 atoms, 5×5×5 k-mesh, bands at 1 k-point): 53 s on 16 vCPUs (Intel Xeon).", "Our DFT code, r²SCAN single point with band energies (14 atoms, 5×5×5 k-mesh, bands at 4 k-points): 5 s on 4 vCPUs (AMD EPYC).", "Our DFT code, r²SCAN DFPT Γ-point phonons, permittivity and Born charges with their ground state (14 atoms, 128 k-points, further k-points of its own for the field's response): 48 s on 16 vCPUs (Intel Xeon).", "pydefect, finite-size charge corrections, 17 runs: 1 to 3 s each on 4 vCPUs (AMD EPYC), summing to 36 s.", "Its runs, timed or not, include those on the perfect crystal, and the semilocal search for the defect's structures."]}}